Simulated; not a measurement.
{"formula": "Sn3O4", "space_group": "P4_2/mbc", "property": "point defect", "of": {"defect": "F on O's site", "site": ["O", "8g", 0.3314, 0.8314, 0.25]}, "method": {"name": "HSE06 supercell at one k-point, with the atoms held where r²SCAN left them after a search in PBEsol, and corrected for its size", "program": "VASP 6.6.1, with our DFT code for the band gap and the permittivities, and pydefect 0.10.1 for the correction"}, "notes": ["VASP then ran HSE06 on four of the defect's structures and on the perfect cell, with the atoms held. Those are the states that were stable in r²SCAN or might become so, and the hybrid hasn't tested any other charge. The valence-band top is the perfect cell's highest level, moved by r²SCAN's step from its k-point to the true top, and the gap of 2.4 eV is HSE06's by our DFT code. These values leave out spin–orbit coupling, which hardly changes the ground state's gap.", "Only the nearest neighbours are listed, so longer bonds may be left out.", "The remaining notes are on the crystal's structure and ground state.", "The gap in r²SCAN is typically 20 to 30% too narrow, by our tests."], "values": {"host_band_gap_eV": 2.35, "stable_charges": [1, -1], "transition_levels": [{"charges": "+1/-1", "above_valence_band_eV": 1.71, "below_conduction_band_eV": 0.64}]}, "structure": {"cell": {"a": 8.678, "c": 6.222}, "sites": [["Sn", "4d", 0, 0.5, 0.25], ["Sn", "8h", 0.1482, 0.1657, 0], ["O", "8g", 0.3314, 0.8314, 0.25], ["O", "8h", 0.1002, 0.6246, 0]], "relaxed_in": "r²SCAN", "starting_structure": "a guess, made by putting other elements into another crystal's structure, and relaxing or resizing it with learned potentials"}, "ground_state": {"method": "r²SCAN", "program": "our DFT code", "energy_above_hull_meV_per_atom": 38, "magnetic_order": "none"}, "notes_on_the_results": {"notes": ["Charges from +1 to −1 were calculated, in a supercell of 56 atoms whose images lie 10.7 Å apart. There, at one mean-value k-point, away from Γ, VASP relaxed 13 defect structures with PBEsol, and then, with r²SCAN, the best at each charge that the defect held. A relaxation stops, often at its first step in the second functional, once it is predicted to gain under 4 meV more in the first or 8 meV in the second, and that gain is counted. One that runs out of steps may have up to 50 meV left. The size correction (after Kumagai and Oba) uses a static permittivity of 11.0 to 14.0 by axis. Of two sites it is on the one that is lowest at a charge of +1, by 0.05 eV in PBEsol. Its other charges were started only there, and on another site its levels may differ.", "As the Fermi level rises through the gap, the defect's charge goes from +1 to −1. (+1/−1) lies 1.71 eV above the valence-band top and 0.64 eV below the conduction-band bottom. It takes more than one electron at once (negative U), and there the charge 0 lies 0.48 eV higher.", "Counting from the valence-band top, the study from r²SCAN's energies, in the same gap, has (+1/−1) at 1.67 eV.", "At a charge of +1, it has 3 Sn at 2.23 to 2.30 Å, where O had 3 Sn at 2.07 to 2.13 Å. At a charge of −1, it has 2 Sn at 2.14 to 2.32 Å, where O had 3 Sn at 2.07 to 2.13 Å (of which 1 Sn is now 2.97 Å away), and lies 1.4 Å off the site."], "on_the_method": {"known_error": "Twenty donors' levels were 0.13 eV from measured ones on average, but the eight deeper than 0.1 eV were 0.3 off and the worst 1.2."}}, "run_times": {"this_property": ["Our DFT code, r²SCAN single point (28 atoms, 24 k-points): 18 s on 4 vCPUs (AMD EPYC).", "Our DFT code, HSE06 single point with band energies (28 atoms, 36 k-points, bands at 1 k-point): 2.6 min on 16 vCPUs (AMD EPYC).", "Our DFT code, r²SCAN single point with band energies (28 atoms, 54 k-points, bands at 4 k-points): 30 s on 4 vCPUs (AMD EPYC).", "Our DFT code, r²SCAN DFPT Γ-point phonons, permittivity and Born charges with their ground state (28 atoms, 45 k-points, further k-points of its own for the field's response): 2.0 min on 16 vCPUs (AMD EPYC).", "pydefect, finite-size charge corrections, 18 runs: 2 to 3 s each on 4 vCPUs, summing to 42 s.", "Its runs, timed or not, include those on the perfect crystal, and the semilocal search for the defect's structures."]}}